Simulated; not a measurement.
{"formula": "Ba2ScTaO6", "space_group": "Fm-3m", "property": "point defect", "of": {"defect": "O vacancy"}, "method": {"name": "DD-RSH-CAM supercell at one k-point, with the atoms held where r²SCAN left them after a search in PBEsol, and corrected for its size", "program": "VASP 6.6.1, with our DFT code for the band gap and the permittivities, and pydefect 0.10.1 for the correction", "known_error": "Seven anion vacancies' levels were 0.2 eV from measured ones on average."}, "notes": ["Charges from +2 to 0 were calculated, in a supercell of 60 atoms whose images lie 10.1 Å apart. There, at one mean-value k-point, away from Γ, VASP relaxed six defect structures with PBEsol, and then, with r²SCAN, the best at each charge that the defect held. A relaxation stops, often at its first step in the second functional, once it is predicted to gain under 4 meV more in the first or 8 meV in the second, and that gain is counted. One that runs out of steps may have up to 50 meV left. The size correction (after Kumagai and Oba) uses a static permittivity of 38.", "The remaining notes are on the crystal's structure and ground state.", "In a wide-gap oxide of Ti, V, Nb, Ta, Mo or W, the gap in r²SCAN is typically 0 to 15% below the measured edge of absorption, by our tests."], "caution": "Some of these results are doubtful; see the notes after them.", "structure": {"cell": {"a": 8.237}, "sites": [["Ba", "8c", 0.25, 0.25, 0.25], ["Sc", "4a", 0, 0, 0], ["Ta", "4b", 0.5, 0.5, 0.5], ["O", "24e", 0.2574, 0, 0]], "relaxed_in": "r²SCAN", "starting_structure": "a calculated one from the Materials Project"}, "values": {"host_band_gap_eV": 5.84, "stable_charges": [2, 1, 0], "further_charges_may_be_stable": true, "transition_levels": [{"charges": "+2/+1", "above_valence_band_eV": 3.96, "below_conduction_band_eV": 1.88}, {"charges": "+1/0", "above_valence_band_eV": 4.9, "below_conduction_band_eV": 0.94}]}, "ground_state": {"method": "r²SCAN", "program": "our DFT code", "energy_above_hull_meV_per_atom": 0, "magnetic_order": "none"}, "notes_on_the_results": {"notes": ["VASP then ran DD-RSH-CAM on three of the defect's structures and on the perfect cell, with the atoms held. Those are the states that were stable in r²SCAN or might become so, and the hybrid hasn't tested any other charge. The valence-band top is the perfect cell's highest level, moved by r²SCAN's step from its k-point to the true top, and the gap of 5.8 eV is DD-RSH-CAM's by our DFT code. These values leave out spin–orbit coupling, which narrows the ground state's gap by 0.07 eV. DD-RSH-CAM's share of exact exchange falls from 100% at short range to 22% at long range, which is the inverse of the crystal's electronic permittivity, and is half way between at 0.3 Å. Where a band edge is made of d levels whose shell isn't full, DD-RSH-CAM's gap can be far too wide: by 1 to 3 eV in the monoxides from MnO to NiO (Liu et al., 2020, J. Phys.: Condens. Matter 32, 015502). In our tests it is 0.7 eV too wide in TiO₂, whose shell is empty, and in LiCoO₂, whose cobalt has no moment, it is 6.5 eV where HSE06 gives 4.2.", "As the Fermi level rises through the gap, the defect's charge goes from +2 to +1, then 0. (+2/+1) lies 3.96 eV above the valence-band top and 1.88 eV below the conduction-band bottom. (+1/0) lies 4.90 eV above the valence-band top and 0.94 eV below the conduction-band bottom. No negative state was found to be stable in the gap.", "Counting from the valence-band top, the study from r²SCAN's energies, in HSE06's gap of 4.7 eV, has (+2/+1) at 3.24 eV; (+1/0) at 4.16 eV. That puts (+2/+1) 1.42 eV and (+1/0) 0.50 eV below HSE06's conduction-band bottom.", "At a charge of +2, its nearest Ta (at first 2.00 Å away) moves about 0.2 Å outwards, and its nearest Sc (at first 2.12 Å away) moves about 0.2 Å outwards. At a charge of +1, with one unpaired electron and 45% of the atoms' spin on one Ta and one Sc, its nearest Ta (at first 2.00 Å away) moves about 0.15 Å outwards, and its nearest Sc (at first 2.12 Å away) moves about 0.1 Å outwards. At a charge of 0, its nearest Ta (at first 2.00 Å away) moves about 0.05 Å outwards, and its nearest Sc (at first 2.12 Å away) moves about 0.05 Å outwards.", "No run was made at a negative charge, since the search stops where PBEsol shows no level of the defect's own for more electrons, so such a state isn't ruled out."]}, "run_times": {"this_property": ["Our DFT code, r²SCAN DFPT permittivity and Born charges with their ground state (10 atoms, 4×4×4 k-mesh, further k-points of its own for the field's response): 13 s on 4 vCPUs (AMD EPYC).", "Our DFT code, RPA@r²SCAN dielectric matrix at one q-point with its ground state (10 atoms, 4 k-points, 1,254 empty bands, 150 eV screening cutoff): 7 s on 16 vCPUs (AMD EPYC).", "Our DFT code, DD-RSH-CAM single point (10 atoms, 4×4×4 k-mesh): 21 s on 16 vCPUs (AMD EPYC).", "Our DFT code, HSE06 single point (10 atoms, 4×4×4 k-mesh): 11 s on 16 vCPUs (AMD EPYC).", "Our DFT code, r²SCAN single point with band energies (10 atoms, 5×5×5 k-mesh, bands at 4 k-points): 7 s on 4 vCPUs (AMD EPYC).", "Our DFT code, r²SCAN DFPT Γ-point phonons, permittivity and Born charges with their ground state (10 atoms, 4×4×4 k-mesh, further k-points of its own for the field's response): 33 s on 4 vCPUs (AMD EPYC).", "pydefect, finite-size charge corrections, 7 runs: 2 to 3 s each on 4 vCPUs (Intel Xeon), summing to 17 s.", "Its runs, timed or not, include those on the perfect crystal, and the semilocal search for the defect's structures."]}}